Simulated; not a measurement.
{"material": "amorphous Al₄₈Si₂₄B₁₉Zr₉ oxide", "family": "silicate glasses and oxynitrides", "design": {"base": "Al", "second": "Si", "second_percent": 24, "third": "B", "third_percent": 19, "fourth": "Zr", "fourth_percent": 9, "nitrogen": 0}, "nominal_atomic_percent": {"Al": 18.01, "B": 7.13, "O": 62.48, "Si": 9.01, "Zr": 3.38}, "method": "One cell of this glass, which learned potentials quenched from the melt and DFT then relaxed. One cell's values scatter about the glass's. Springs kept the hot anions from pairing. So fast a quench leaves more disorder than a real glass has, and the composition may really crystallise or unmix. VASP then calculated the cells in r²SCAN+rVV10 at one k-point, without spin. A cell counts as relaxed if no force is over 0.15 eV/Å. A learned potential proposes how the ions follow a strain or a field, and directions in which it slides are pinned. That can leave one cell's modulus a fifth too high. The moduli are Voigt's averages, an upper bound. Neighbours are counted within 1.32 times the cation's usual distance to its three nearest anions, and their means are over the cations. The mean bond length averages each kind of bond's median. The formation energy is from the elements' crystals and molecules, whose runs had their own cutoff and k-meshes, with no correction. The electrons' responses are plain r²SCAN's. The spectrum is of independent electrons on a finer mesh, with the empty bands raised by HSE06's shift. Tauc's line is fitted where α is 30,000 to 200,000 per cm, and no gap is given where it ends well below the cells' lowest transitions. The index is at 633 nm, from ε∞ in a finite field, with that spectrum's dispersion.", "check_against_measurements": {"summary": "Against measurements on dense films and bulk glasses of oxides and oxynitrides, this method's mean error, and its root-mean-square error in a change, were: density 1% low and 5% (45 cases); Young's modulus 18% low and 21% (29 cases); index 1% high and 3% (34 cases); dielectric constant κ 3% low and 37% (76 cases); Tauc gap 13% low and 23% (31 cases, and 1 with no value). Over amorphous materials of all sorts, they were 1% high and 2% for 50 bond lengths, and 1% high and 13% for 53 coordination numbers. No formation energy or thermal conductivity was compared.", "properties": {"density": {"bar": "met", "least_change_taken_as_resolved": "12%"}, "Young's modulus": {"bar": "missed, with an error in a change of 21% (23% among films), against a bar of 11% and 64% for predicting no change", "least_change_taken_as_resolved": "26%"}, "refractive index": {"bar": "missed, with an error in a change of 4.1% among films, against a bar of 3.5% and 19% for predicting no change", "least_change_taken_as_resolved": "7%"}, "dielectric constant κ": {"bar": "missed, with an error in a change of 37% (45% among films), against a bar of 15% and 90% for predicting no change", "least_change_taken_as_resolved": "57%"}, "Tauc gap": {"bar": "missed, with an error in a change of 23%, against a bar of 9% and 39% for predicting no change", "least_change_taken_as_resolved": "26%"}, "mean bond length": {"bar": "missed, with an error in a change of 2.7% among films, against a bar of 2% and 22% for predicting no change", "least_change_taken_as_resolved": "4%"}, "mean coordination number": {"bar": "missed, with an error in a change of 13% (15% among films), against a bar of 10% and 69% for predicting no change", "least_change_taken_as_resolved": "17%"}}}, "atoms_in_the_cell": {"Al": 19, "B": 7, "O": 65, "Si": 9, "Zr": 4}, "density_g_per_cm3": 3.046, "youngs_modulus_gpa": 104.012, "mean_coordination": 4.333, "mean_bond_length_angstrom": 1.772, "formation_energy_ev_per_atom": -3.047, "static_dielectric_constant": 7.223, "refractive_index": 1.662, "tauc_gap_ev": 5.82, "bulk_modulus_gpa": 68.078, "shear_modulus_gpa": 41.76, "electronic_dielectric_constant": 2.716, "hse06_gap_between_levels_at_gamma_ev": 5.673, "failures": [], "structure_from_the_learned_potential": {"cubic_cell_side_angstrom": 10.716, "positions_angstrom": {"Al": [[5.033, 8.244, 4.246], [2.067, 8.155, 1.287], [6.704, 7.257, 9.622], [7.783, 10.706, 8.693], [8.595, 10.126, 2.156], [6.33, 4.4, 8.013], [9.658, 0.826, 10.06], [4.776, 3.056, 2.735], [8.222, 4.733, 2.305], [7.894, 3.083, 9.992], [0.801, 0.86, 1.182], [2.134, 0.612, 9.023], [0.511, 10.154, 3.571], [7.833, 7.951, 6.373], [1.493, 2.917, 2.783], [10.623, 5.924, 5.566], [3.877, 5.738, 8.657], [3.417, 10.203, 2.404], [2.291, 10.45, 6.067]], "B": [[10.179, 3.888, 3.972], [9.089, 8.311, 9.525], [3.494, 3.711, 6.725], [10.685, 3.386, 0.163], [2.725, 6.595, 5.07], [1.457, 4.853, 7.583], [3.323, 2.065, 4.813]], "O": [[3.922, 2.754, 5.845], [2.918, 0.922, 1.385], [4.412, 4.412, 7.5], [7.98, 0.333, 3.461], [0.819, 2.666, 1.008], [0.716, 3.534, 4.225], [1.848, 8.907, 7.162], [9.849, 9.025, 2.99], [3.226, 2.692, 3.543], [5.925, 1.992, 3.307], [4.749, 4.792, 2.369], [8.425, 9.449, 9.775], [5.758, 5.783, 9.095], [7.42, 7.278, 7.931], [8.164, 4.428, 8.736], [7.803, 2.392, 5.105], [7.22, 4.6, 3.716], [6.413, 10.295, 7.792], [2.142, 4.486, 2.024], [2.146, 3.928, 6.835], [8.592, 7.11, 10.038], [0.048, 4.702, 10.584], [9.728, 2.649, 10.239], [0.712, 10.038, 5.27], [4.59, 9.731, 3.51], [1.987, 7.562, 10.343], [7.544, 4.033, 0.837], [7.833, 1.288, 9.856], [9.435, 4.387, 5.086], [1.766, 9.464, 2.496], [4.703, 2.767, 0.976], [1.545, 0.627, 7.417], [3.559, 7.667, 5.014], [8.804, 9.384, 6.33], [6.405, 6.611, 0.708], [0.41, 7.258, 1.486], [6.055, 0.506, 5.393], [3.33, 9.78, 9.138], [3.133, 5.47, 4.326], [0.807, 0.405, 10.154], [3.004, 6.798, 1.949], [2.92, 0.802, 4.851], [9.729, 0.272, 1.08], [3.949, 7.342, 7.973], [10.118, 8.155, 8.614], [10.488, 6.582, 3.95], [1.587, 6.496, 5.781], [5.05, 0.328, 10.693], [2.057, 5.433, 8.654], [9.68, 3.91, 2.711], [3.168, 1.859, 9.629], [0.785, 1.086, 2.944], [6.115, 3.327, 9.462], [5.609, 8.583, 9.83], [7.467, 8.942, 1.594], [6.99, 4.559, 6.394], [0.123, 5.116, 7.304], [4.085, 9.813, 6.688], [3.653, 9.134, 0.95], [6.208, 8.59, 5.694], [9.528, 0.411, 8.263], [6.117, 7.314, 3.261], [8.534, 6.632, 2.238], [3.711, 5.186, 10.393], [9.161, 6.726, 6.287]], "Si": [[7.765, 4.014, 5.11], [3.272, 5.437, 2.738], [3.299, 8.741, 7.786], [6.97, 1.263, 4.273], [4.512, 9.549, 10.36], [7.027, 7.462, 1.969], [3.986, 1.531, 0.242], [5.733, 10.04, 6.388], [10.049, 7.361, 2.67]], "Zr": [[5.563, 4.661, 0.248], [10.503, 9.731, 7.178], [9.197, 6.048, 8.258], [1.778, 5.725, 0.155]]}}, "structure_relaxed_by_dft": {"cubic_cell_side_angstrom": 10.699, "positions_angstrom": {"Al": [[5.023, 8.226, 4.253], [2.058, 8.155, 1.274], [6.699, 7.237, 9.625], [7.753, 10.681, 8.718], [8.581, 10.113, 2.143], [6.32, 4.386, 8.002], [9.651, 0.817, 10.051], [4.775, 3.059, 2.729], [8.215, 4.724, 2.295], [7.877, 3.064, 9.984], [0.832, 0.852, 1.175], [2.13, 0.622, 8.995], [0.502, 10.154, 3.555], [7.81, 7.934, 6.375], [1.492, 2.921, 2.765], [10.589, 5.908, 5.563], [3.882, 5.73, 8.649], [3.418, 10.192, 2.396], [2.283, 10.429, 6.05]], "B": [[10.174, 3.878, 3.961], [9.079, 8.29, 9.528], [3.499, 3.7, 6.709], [10.67, 3.38, 0.149], [2.709, 6.589, 5.072], [1.455, 4.838, 7.565], [3.325, 2.059, 4.795]], "O": [[3.933, 2.756, 5.82], [2.906, 0.921, 1.367], [4.411, 4.406, 7.491], [7.983, 0.336, 3.457], [0.828, 2.663, 0.992], [0.731, 3.535, 4.22], [1.831, 8.885, 7.154], [9.831, 9.01, 2.978], [3.225, 2.686, 3.522], [5.927, 1.993, 3.291], [4.742, 4.793, 2.361], [8.404, 9.421, 9.782], [5.757, 5.766, 9.092], [7.413, 7.272, 7.94], [8.151, 4.408, 8.727], [7.799, 2.381, 5.103], [7.207, 4.583, 3.701], [6.393, 10.295, 7.79], [2.136, 4.493, 2.009], [2.149, 3.914, 6.816], [8.582, 7.079, 10.04], [0.037, 4.702, 10.552], [9.712, 2.639, 10.212], [0.712, 10.009, 5.248], [4.593, 9.708, 3.495], [1.972, 7.573, 10.306], [7.533, 4.024, 0.833], [7.813, 1.273, 9.882], [9.421, 4.381, 5.074], [1.756, 9.469, 2.477], [4.693, 2.771, 0.972], [1.536, 0.625, 7.394], [3.544, 7.663, 5.016], [8.781, 9.365, 6.31], [6.391, 6.596, 0.719], [0.414, 7.246, 1.48], [6.041, 0.503, 5.378], [3.328, 9.776, 9.116], [3.124, 5.469, 4.318], [0.815, 0.404, 10.133], [3.001, 6.813, 1.951], [2.923, 0.795, 4.843], [9.734, 0.266, 1.087], [3.952, 7.33, 7.965], [10.102, 8.143, 8.604], [10.469, 6.565, 3.944], [1.57, 6.479, 5.783], [5.043, 0.338, 10.667], [2.06, 5.423, 8.636], [9.669, 3.894, 2.699], [3.156, 1.878, 9.599], [0.791, 1.103, 2.94], [6.101, 3.304, 9.444], [5.61, 8.567, 9.824], [7.442, 8.932, 1.599], [6.978, 4.547, 6.387], [0.118, 5.095, 7.296], [4.069, 9.802, 6.676], [3.644, 9.126, 0.944], [6.189, 8.571, 5.702], [9.494, 0.397, 8.265], [6.111, 7.291, 3.279], [8.52, 6.62, 2.236], [3.705, 5.198, 10.385], [9.129, 6.702, 6.281]], "Si": [[7.755, 4.005, 5.102], [3.264, 5.443, 2.729], [3.287, 8.722, 7.773], [6.962, 1.259, 4.265], [4.507, 9.538, 10.336], [7.011, 7.452, 1.979], [3.977, 1.541, 0.226], [5.718, 10.028, 6.384], [10.035, 7.351, 2.667]], "Zr": [[5.555, 4.65, 0.253], [10.48, 9.719, 7.163], [9.191, 6.026, 8.261], [1.766, 5.732, 0.138]]}}, "run_times": ["melt and quench on the learned potential PET-MAD-S 1.6 (with VASP's single points, to correct its pressure), 6 runs (96 to 104 atoms): 4,521 to 5,646 s each on 4 vCPUs (AMD EPYC, Intel Xeon).", "r²SCAN+rVV10 relaxation in VASP, 6 runs (96 to 104 atoms): 215 to 392 s each on 16 vCPUs (AMD EPYC).", "r²SCAN response to a field in VASP, 4 runs (96 to 104 atoms): 619 to 1,438 s each on 16 vCPUs (AMD EPYC, Intel Xeon).", "r²SCAN+rVV10 force constants in VASP, 4 runs (96 to 104 atoms): 421 to 700 s each on 16 vCPUs (AMD EPYC, Intel Xeon).", "r²SCAN+rVV10 elastic constants in VASP, 6 runs (96 to 104 atoms): 573 to 1,155 s each on 16 vCPUs (AMD EPYC, Intel Xeon).", "HSE06 levels in VASP, 4 runs (96 to 104 atoms): 93 to 212 s each on 16 vCPUs (AMD EPYC, Intel Xeon).", "r²SCAN optical spectrum in VASP, 4 runs (96 to 104 atoms): 472 to 835 s each on 16 vCPUs (AMD EPYC, Intel Xeon)."]}